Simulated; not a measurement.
{"formula": "MgTlBi", "space_group": "Pnma", "property": "Bader charges", "method": {"name": "r²SCAN+rVV10, with Bader's analysis of the density", "program": "our DFT code", "known_error": "In our tests on over 100 crystals, our DFT code's and VASP's mean charges of an element differed by 0.01 e in the median, and by about 0.3 e at most, in perchlorates, where our DFT code's match a calculation with all the electrons."}, "notes": ["A Bader charge is not an oxidation state: in a salt it's usually smaller, and in an alloy it also counts how the atoms share the space.", "Our own script averages the atoms' charges, and gives any maximum of the density on a bond between two like atoms of a non-metal or metalloid to those atoms.", "The values leave out spin–orbit coupling.", "The remaining notes are on the crystal's structure and ground state.", "Without spin–orbit coupling, the gap in r²SCAN+rVV10 of a compound of Pb, Bi or Po can be far wider than the real one, as it is in PbTe and Bi₂Te₃.", "With spin–orbit coupling a gap in r²SCAN+rVV10 is usually too narrow, so it needn't be nearer the real one than the gap without."], "structure": {"cell": {"a": 8.95, "b": 4.888, "c": 8.114}, "sites": [["Mg", "4c", 0.1339, 0.25, 0.071], ["Tl", "4c", 0.0144, 0.25, 0.6541], ["Bi", "4c", 0.3035, 0.25, 0.379]], "relaxed_in": "r²SCAN+rVV10", "starting_structure": "a calculated one from the Open Quantum Materials Database"}, "values": {"mean_charges_e": {"Mg": 1.49, "Tl": 0.18, "Bi": -1.68}, "mean_basin_volumes_Å3": {"Mg": 8.4, "Tl": 31.7, "Bi": 48.6}}, "ground_state": {"method": "r²SCAN+rVV10", "program": "our DFT code", "energy_above_hull_meV_per_atom": 0, "magnetic_order": "none"}, "notes_on_the_results": {"notes": ["The remaining notes are on the crystal's structure and ground state.", "Spin–orbit coupling takes the ground state's density of states at the Fermi level from 0.00 to 0.04 per eV per atom."]}, "run_times": {"this_property": ["Our DFT code, r²SCAN+rVV10 single point with Bader charges (12 atoms, 108 k-points): 50 s on 4 vCPUs (Intel Xeon)."]}}